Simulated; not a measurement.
{"material": "amorphous BaTiO₃ on InP", "family": "amorphous insulators on silicon, germanium and other cubic channels", "design": {"channel": "InP", "host": "Ti", "guest": "Ba", "share": 0.5, "nitrogen": 0}, "what": "one periodic stack of amorphous BaTiO₃ and InP(001), with two interfaces", "formula": "Ba27In48Ti27O93P40", "method": "A stack is periodic, with two abrupt interfaces on InP(001), and has no native oxide, interlayer, hydrogen or fixed charge. Both of the channel's faces end in In. The insulator has just enough extra anions to take the electrons of the faces' cut bonds. The insulator was melted and quenched between the faces by the learned potential PET-MAD, with every mass set to 25 u, under restraints that keep the channel whole, its back bonds free of anions, the anions apart and the film unpolarised. Then r²SCAN relaxed it for up to about eight steps at one k-point, with the channel's inner planes held, and lined up the two sides by the potentials at their atoms. The insulator's edges are medians over 6 cells of the glass alone, which PET-MAD quenched and r²SCAN relaxed. They are from PBE0 with 1/ε∞ of exact exchange, in one snapshot of PET-MAD's zero-point and 300 K vibrations. The channel's edges are HSE06's at r²SCAN's lattice, with the valence edge raised as spin–orbit coupling raises r²SCAN's. The code is our DFT code, but for the channel's lattice and spin–orbit shift and the glass's ε∞, which are VASP's.", "check_against_measurements": {"summary": "This method failed its check, against internal photoemission from one group on 12 channels and photoemission from seven groups on silicon. Between channels, a change in the insulator's conduction edge over the channel's valence edge was 0.68 eV off (root mean square), where 0.5 was allowed and predicting no change gives 0.70. A change of insulator was 0.69 eV off for electrons, against 0.64, and 0.87 for holes, against 0.92. Without silica, both were about twice as far off as predicting no change. Against internal photoemission, the conduction edges of insulators other than silica lay 0.5 eV too low on silicon, on average, and 0.5 eV too high on germanium. Barriers for holes were 0.7 eV too high on average, and Al₂O₃'s and HfO₂'s on silicon 0.9 to 2.3 eV too high. Nine of the alloy channels weren't compared, SiGe among them. The channel's gap, which the barrier for electrons subtracts, is unchecked, as are the density, the permittivity and the bonds.", "properties": {}}, "caveats": ["The potential feels no long-range field, and it sets where the ions near the interface end up, and so the interface's dipole. Melting eight pairs again in r²SCAN moved their mean barriers by up to 0.7 eV, and the standard errors leave that out.", "A stack has a gap if r²SCAN gives it over 0.3 eV at its one k-point. The others are averaged in, and the mean is unsound if they are the majority.", "By our own rule, a cell is partly crystallised if its cations' strongest Bragg peak is over half a perfect crystal's. Glassy ones have 0.15 to 0.4 of it, and some lie between.", "The hybrid's gaps of these glasses can miss those of real films by about 2 eV either way. Silica's is 9.9 eV against a measured 8.9 (Afanas'ev and Stesmans, 2000)."], "this_stack": {"electron_barrier_ev": 2.594, "hole_barrier_ev": 1.966, "r2scan_gap_at_one_k_point_ev": 1.858}, "mean_of_all_stacks": {"electron_barrier_ev": 2.608, "hole_barrier_ev": 1.951, "percent_with_a_gap": 100.0}, "partly_crystallised": false, "strongest_bragg_peak_of_the_cations": 0.177, "mean_atom_of_the_channel_faces": {"bonds_to_insulator_anions": 2.312, "bonds_to_insulator_cations": 0.0, "bonds_along_the_face": 0.0, "share_with_under_four_bonds": 0.0}, "largest_force_left_ev_angstrom": 0.166, "quench_ps": 14.1, "structure_from_learned_potential": {"lattice_angstrom": [[11.81, 0.0, 0.0], [0.0, 11.81, 0.0], [0.0, 0.0, 36.406]], "sites_fractional": [["In", 0.0148, 0.0169, 0.4099], ["In", 0.2876, 0.24, 0.4125], ["In", 0.0167, 0.4906, 0.4012], ["In", 0.2187, 0.7437, 0.4015], ["In", 0.5219, 0.0145, 0.4084], ["In", 0.7343, 0.2285, 0.405], ["In", 0.5076, 0.4872, 0.4017], ["In", 0.7889, 0.7963, 0.4048], ["P", 0.1442, 0.3611, 0.3657], ["P", 0.3876, 0.1205, 0.3647], ["P", 0.1145, 0.8807, 0.362], ["P", 0.3754, 0.6292, 0.3681], ["P", 0.6335, 0.3696, 0.3623], ["P", 0.8823, 0.1288, 0.3665], ["P", 0.633, 0.8806, 0.3661], ["P", 0.8767, 0.6254, 0.3687], ["In", 0.0052, 0.2544, 0.3248], ["In", 0.2521, 0.0008, 0.3251], ["In", 0.9974, 0.747, 0.3237], ["In", 0.2523, 0.5009, 0.3253], ["In", 0.5, 0.2503, 0.3233], ["In", 0.7553, 0.0056, 0.3243], ["In", 0.5018, 0.7526, 0.3259], ["In", 0.7544, 0.5044, 0.3245], ["P", 0.125, 0.125, 0.2838], ["P", 0.375, 0.375, 0.2838], ["P", 0.125, 0.625, 0.2838], ["P", 0.375, 0.875, 0.2838], ["P", 0.625, 0.125, 0.2838], ["P", 0.875, 0.375, 0.2838], ["P", 0.625, 0.625, 0.2838], ["P", 0.875, 0.875, 0.2838], ["In", 0.0, 0.0, 0.2433], ["In", 0.25, 0.25, 0.2433], ["In", 0.0, 0.5, 0.2433], ["In", 0.25, 0.75, 0.2433], ["In", 0.5, 0.0, 0.2433], ["In", 0.75, 0.25, 0.2433], ["In", 0.5, 0.5, 0.2433], ["In", 0.75, 0.75, 0.2433], ["P", 0.125, 0.375, 0.2027], ["P", 0.375, 0.125, 0.2027], ["P", 0.125, 0.875, 0.2027], ["P", 0.375, 0.625, 0.2027], ["P", 0.625, 0.375, 0.2027], ["P", 0.875, 0.125, 0.2027], ["P", 0.625, 0.875, 0.2027], ["P", 0.875, 0.625, 0.2027], ["In", 0.0, 0.25, 0.1622], ["In", 0.25, 0.0, 0.1622], ["In", 0.0, 0.75, 0.1622], ["In", 0.25, 0.5, 0.1622], ["In", 0.5, 0.25, 0.1622], ["In", 0.75, 0.0, 0.1622], ["In", 0.5, 0.75, 0.1622], ["In", 0.75, 0.5, 0.1622], ["P", 0.125, 0.125, 0.1216], ["P", 0.375, 0.375, 0.1216], ["P", 0.125, 0.625, 0.1216], ["P", 0.375, 0.875, 0.1216], ["P", 0.625, 0.125, 0.1216], ["P", 0.875, 0.375, 0.1216], ["P", 0.625, 0.625, 0.1216], ["P", 0.875, 0.875, 0.1216], ["In", 0.998, 0.0058, 0.0798], ["In", 0.2481, 0.2506, 0.0797], ["In", 0.9956, 0.5083, 0.0816], ["In", 0.2438, 0.7568, 0.0795], ["In", 0.4944, 0.0049, 0.0803], ["In", 0.7432, 0.2536, 0.079], ["In", 0.5046, 0.4932, 0.0814], ["In", 0.7527, 0.749, 0.0831], ["P", 0.1299, 0.3937, 0.0415], ["P", 0.3622, 0.1178, 0.0379], ["P", 0.1233, 0.8883, 0.0385], ["P", 0.3865, 0.6309, 0.0431], ["P", 0.6046, 0.3583, 0.0362], ["P", 0.8758, 0.1354, 0.0357], ["P", 0.6295, 0.8759, 0.0439], ["P", 0.8759, 0.635, 0.0396], ["In", 0.9878, 0.2972, 0.0019], ["In", 0.2481, 0.0008, 0.9868], ["In", 0.9857, 0.7814, 0.9985], ["In", 0.2912, 0.4875, 0.0029], ["In", 0.4391, 0.2206, 0.9813], ["In", 0.7671, 0.9746, 0.0022], ["In", 0.5333, 0.7308, 0.0034], ["In", 0.7332, 0.5062, 0.009], ["O", 0.8542, 0.4022, 0.9817], ["O", 0.1834, 0.0631, 0.6643], ["O", 0.3968, 0.694, 0.6382], ["Ti", 0.8273, 0.243, 0.5457], ["O", 0.9218, 0.7463, 0.725], ["Ba", 0.0434, 0.4444, 0.6129], ["O", 0.8137, 0.7672, 0.6538], ["Ti", 0.7771, 0.6124, 0.661], ["O", 0.733, 0.3342, 0.4508], ["O", 0.262, 0.4727, 0.7133], ["Ba", 0.378, 0.9499, 0.7359], ["O", 0.4036, 0.3716, 0.4271], ["Ba", 0.5919, 0.0942, 0.6039], ["O", 0.3539, 0.0582, 0.61], ["O", 0.3077, 0.5866, 0.9551], ["O", 0.8203, 0.5636, 0.4779], ["O", 0.562, 0.959, 0.894], ["Ba", 0.7971, 0.9927, 0.4906], ["O", 0.3192, 0.3423, 0.9749], ["O", 0.3635, 0.0872, 0.7856], ["O", 0.537, 0.8, 0.6947], ["O", 0.2797, 0.8327, 0.9729], ["O", 0.8661, 0.8721, 0.9697], ["O", 0.1181, 0.1937, 0.8831], ["Ti", 0.8957, 0.658, 0.8427], ["Ti", 0.527, 0.9669, 0.9406], ["Ba", 0.8209, 0.2738, 0.8527], ["Ba", 0.5432, 0.6378, 0.9125], ["Ti", 0.3507, 0.4674, 0.5521], ["Ba", 0.5334, 0.051, 0.8296], ["O", 0.3506, 0.8839, 0.556], ["Ti", 0.5157, 0.2216, 0.6836], ["Ti", 0.0693, 0.0531, 0.5282], ["Ti", 0.2789, 0.2059, 0.503], ["O", 0.0388, 0.6835, 0.5477], ["Ti", 0.5321, 0.7455, 0.6499], ["O", 0.1789, 0.299, 0.4559], ["Ba", 0.7985, 0.9457, 0.9003], ["Ba", 0.9111, 0.2824, 0.7356], ["Ti", 0.3036, 0.0232, 0.564], ["O", 0.7921, 0.9908, 0.6218], ["O", 0.6606, 0.0323, 0.9592], ["O", 0.4456, 0.4637, 0.8727], ["O", 0.3752, 0.1386, 0.5381], ["O", 0.9629, 0.3903, 0.4464], ["Ti", 0.228, 0.7169, 0.948], ["Ti", 0.108, 0.0804, 0.7094], ["O", 0.0475, 0.3085, 0.9469], ["O", 0.9285, 0.639, 0.7947], ["O", 0.7164, 0.7802, 0.4574], ["Ba", 0.0728, 0.813, 0.7808], ["Ti", 0.1427, 0.5651, 0.7101], ["O", 0.5115, 0.2713, 0.93], ["Ba", 0.0682, 0.462, 0.808], ["Ti", 0.827, 0.4071, 0.4814], ["Ba", 0.5586, 0.2589, 0.4919], ["O", 0.1417, 0.5276, 0.8883], ["O", 0.7398, 0.379, 0.5239], ["O", 0.6052, 0.8438, 0.6147], ["O", 0.3393, 0.5976, 0.5251], ["Ba", 0.0667, 0.8136, 0.6756], ["O", 0.219, 0.0188, 0.5029], ["Ba", 0.7281, 0.2474, 0.9527], ["Ba", 0.5524, 0.5706, 0.7332], ["O", 0.3799, 0.1482, 0.6964], ["Ba", 0.2772, 0.4992, 0.4632], ["O", 0.7678, 0.0568, 0.8384], ["O", 0.1231, 0.207, 0.7364], ["O", 0.702, 0.1526, 0.5381], ["O", 0.1529, 0.9552, 0.7335], ["Ti", 0.8757, 0.6208, 0.7438], ["Ba", 0.1479, 0.1464, 0.8119], ["Ti", 0.7611, 0.8486, 0.6138], ["O", 0.932, 0.3155, 0.509], ["O", 0.9312, 0.111, 0.5411], ["O", 0.8189, 0.8, 0.5693], ["O", 0.2617, 0.6149, 0.8278], ["O", 0.4586, 0.2453, 0.638], ["O", 0.8416, 0.5376, 0.6259], ["Ti", 0.3022, 0.1585, 0.6477], ["O", 0.9635, 0.0682, 0.6925], ["Ba", 0.009, 0.7256, 0.4757], ["Ba", 0.2582, 0.3511, 0.9088], ["O", 0.5669, 0.8321, 0.7967], ["O", 0.5208, 0.8173, 0.9536], ["Ti", 0.0348, 0.2619, 0.4722], ["O", 0.5916, 0.2553, 0.8522], ["Ba", 0.6799, 0.5343, 0.5727], ["O", 0.4232, 0.9389, 0.4485], ["O", 0.1131, 0.5907, 0.6611], ["O", 0.223, 0.8271, 0.4532], ["Ti", 0.1757, 0.6572, 0.8677], ["Ti", 0.7028, 0.778, 0.7984], ["Ba", 0.7604, 0.9694, 0.7059], ["O", 0.4796, 0.4573, 0.576], ["O", 0.0009, 0.9061, 0.5207], ["O", 0.684, 0.4106, 0.9015], ["O", 0.3536, 0.1563, 0.4626], ["O", 0.8003, 0.1142, 0.7594], ["O", 0.1764, 0.7022, 0.727], ["O", 0.8619, 0.2778, 0.5908], ["O", 0.7891, 0.5455, 0.7064], ["O", 0.7646, 0.745, 0.8474], ["O", 0.0438, 0.8491, 0.6042], ["Ti", 0.9759, 0.8098, 0.5629], ["Ti", 0.3637, 0.4874, 0.8276], ["O", 0.6428, 0.1103, 0.4363], ["O", 0.6301, 0.608, 0.9758], ["Ti", 0.6795, 0.6394, 0.4745], ["O", 0.243, 0.4884, 0.5864], ["O", 0.5659, 0.578, 0.4468], ["O", 0.8951, 0.5222, 0.8616], ["O", 0.519, 0.3561, 0.7072], ["Ba", 0.3405, 0.3002, 0.753], ["O", 0.6215, 0.6629, 0.518], ["O", 0.8908, 0.1425, 0.9147], ["O", 0.6323, 0.1264, 0.6772], ["O", 0.9925, 0.003, 0.8046], ["O", 0.723, 0.6561, 0.7673], ["O", 0.0751, 0.6922, 0.9576], ["O", 0.7956, 0.8851, 0.7779], ["O", 0.1215, 0.2062, 0.5151], ["O", 0.9778, 0.1282, 0.4576], ["O", 0.2578, 0.7444, 0.8984], ["O", 0.2698, 0.3704, 0.8221], ["Ba", 0.9868, 0.098, 0.6199], ["O", 0.402, 0.0559, 0.9549], ["O", 0.4467, 0.4861, 0.7884], ["O", 0.1217, 0.0729, 0.9552], ["O", 0.1212, 0.6132, 0.4262], ["O", 0.6237, 0.611, 0.6497], ["O", 0.1884, 0.0531, 0.4225], ["Ba", 0.3693, 0.4575, 0.6477], ["Ba", 0.9599, 0.5169, 0.9309], ["Ti", 0.5543, 0.3486, 0.8876], ["Ti", 0.0433, 0.1657, 0.9244], ["Ti", 0.2718, 0.9784, 0.4565], ["O", 0.3338, 0.3507, 0.5148], ["O", 0.0049, 0.5183, 0.7369], ["O", 0.0356, 0.7236, 0.8551], ["O", 0.9136, 0.8883, 0.4327], ["Ba", 0.2394, 0.7137, 0.5891], ["O", 0.144, 0.042, 0.5709], ["Ba", 0.4421, 0.7786, 0.5026], ["O", 0.9605, 0.293, 0.8014], ["O", 0.2188, 0.275, 0.6361], ["Ti", 0.8437, 0.0247, 0.7966]]}, "structure_after_r2scan": {"lattice_angstrom": [[11.81, 0.0, 0.0], [0.0, 11.81, 0.0], [0.0, 0.0, 36.406]], "sites_fractional": [["In", 0.0116, 0.0139, 0.4097], ["In", 0.2865, 0.2377, 0.4122], ["In", 0.0123, 0.4889, 0.4017], ["In", 0.2154, 0.742, 0.4018], ["In", 0.5196, 0.0143, 0.4078], ["In", 0.7301, 0.2285, 0.405], ["In", 0.5033, 0.4865, 0.4026], ["In", 0.7834, 0.7941, 0.4048], ["P", 0.1432, 0.3609, 0.3665], ["P", 0.3863, 0.1202, 0.3642], ["P", 0.1123, 0.8789, 0.3619], ["P", 0.3737, 0.629, 0.3685], ["P", 0.6305, 0.3704, 0.3629], ["P", 0.881, 0.13, 0.3672], ["P", 0.6308, 0.8804, 0.3656], ["P", 0.8731, 0.6238, 0.3692], ["In", 0.0051, 0.2543, 0.3249], ["In", 0.2507, 0.9992, 0.325], ["In", 0.9954, 0.7446, 0.3239], ["In", 0.2511, 0.5002, 0.3255], ["In", 0.4998, 0.2502, 0.3232], ["In", 0.7553, 0.0054, 0.3245], ["In", 0.5005, 0.7512, 0.3257], ["In", 0.7527, 0.5028, 0.3245], ["P", 0.125, 0.125, 0.2838], ["P", 0.375, 0.375, 0.2838], ["P", 0.125, 0.625, 0.2838], ["P", 0.375, 0.875, 0.2838], ["P", 0.625, 0.125, 0.2838], ["P", 0.875, 0.375, 0.2838], ["P", 0.625, 0.625, 0.2838], ["P", 0.875, 0.875, 0.2838], ["In", 0.0, 0.0, 0.2433], ["In", 0.25, 0.25, 0.2433], ["In", 0.0, 0.5, 0.2433], ["In", 0.25, 0.75, 0.2433], ["In", 0.5, 0.0, 0.2433], ["In", 0.75, 0.25, 0.2433], ["In", 0.5, 0.5, 0.2433], ["In", 0.75, 0.75, 0.2433], ["P", 0.125, 0.375, 0.2027], ["P", 0.375, 0.125, 0.2027], ["P", 0.125, 0.875, 0.2027], ["P", 0.375, 0.625, 0.2027], ["P", 0.625, 0.375, 0.2027], ["P", 0.875, 0.125, 0.2027], ["P", 0.625, 0.875, 0.2027], ["P", 0.875, 0.625, 0.2027], ["In", 0.0, 0.25, 0.1622], ["In", 0.25, 0.0, 0.1622], ["In", 0.0, 0.75, 0.1622], ["In", 0.25, 0.5, 0.1622], ["In", 0.5, 0.25, 0.1622], ["In", 0.75, 0.0, 0.1622], ["In", 0.5, 0.75, 0.1622], ["In", 0.75, 0.5, 0.1622], ["P", 0.125, 0.125, 0.1216], ["P", 0.375, 0.375, 0.1216], ["P", 0.125, 0.625, 0.1216], ["P", 0.375, 0.875, 0.1216], ["P", 0.625, 0.125, 0.1216], ["P", 0.875, 0.375, 0.1216], ["P", 0.625, 0.625, 0.1216], ["P", 0.875, 0.875, 0.1216], ["In", 0.9988, 0.0035, 0.0795], ["In", 0.249, 0.2496, 0.0797], ["In", 0.9967, 0.5058, 0.0814], ["In", 0.2444, 0.7547, 0.0797], ["In", 0.4939, 0.0054, 0.0805], ["In", 0.7437, 0.2519, 0.0787], ["In", 0.5046, 0.4923, 0.0812], ["In", 0.7536, 0.7475, 0.0834], ["P", 0.1287, 0.3895, 0.0406], ["P", 0.3583, 0.1131, 0.0379], ["P", 0.1206, 0.8806, 0.0383], ["P", 0.3833, 0.6272, 0.043], ["P", 0.5999, 0.3525, 0.0369], ["P", 0.8746, 0.1303, 0.0355], ["P", 0.628, 0.8736, 0.0451], ["P", 0.8721, 0.6293, 0.0402], ["In", 0.9838, 0.2931, 0.0014], ["In", 0.2403, 0.9928, 0.9876], ["In", 0.9809, 0.7714, 0.9985], ["In", 0.2873, 0.484, 0.002], ["In", 0.4324, 0.2138, 0.981], ["In", 0.7641, 0.9683, 0.0022], ["In", 0.5345, 0.7274, 0.0051], ["In", 0.7283, 0.5006, 0.0094], ["O", 0.8493, 0.3977, 0.9824], ["O", 0.1688, 0.0362, 0.6611], ["O", 0.3821, 0.6917, 0.6388], ["Ti", 0.818, 0.243, 0.5448], ["O", 0.8758, 0.6755, 0.7063], ["Ba", 0.0121, 0.4577, 0.5981], ["O", 0.7912, 0.7804, 0.6527], ["Ti", 0.7684, 0.6188, 0.6649], ["O", 0.7313, 0.332, 0.4513], ["O", 0.2179, 0.4306, 0.715], ["Ba", 0.3685, 0.9309, 0.733], ["O", 0.4039, 0.368, 0.4289], ["Ba", 0.5725, 0.0876, 0.5985], ["O", 0.3387, 0.0354, 0.6061], ["O", 0.3034, 0.5873, 0.9551], ["O", 0.8174, 0.5635, 0.4762], ["O", 0.5515, 0.9481, 0.8948], ["Ba", 0.7879, 0.9944, 0.4878], ["O", 0.3203, 0.3425, 0.9724], ["O", 0.3574, 0.0653, 0.7842], ["O", 0.525, 0.8155, 0.692], ["O", 0.2548, 0.8278, 0.9677], ["O", 0.8598, 0.8623, 0.9704], ["O", 0.1067, 0.1689, 0.8839], ["Ti", 0.8872, 0.621, 0.8358], ["Ti", 0.516, 0.9593, 0.9414], ["Ba", 0.8208, 0.2465, 0.8504], ["Ba", 0.4955, 0.6209, 0.9182], ["Ti", 0.3422, 0.4614, 0.5508], ["Ba", 0.5284, 0.0286, 0.8276], ["O", 0.3393, 0.8742, 0.5487], ["Ti", 0.4938, 0.2077, 0.6785], ["Ti", 0.0563, 0.0485, 0.526], ["Ti", 0.2715, 0.2004, 0.502], ["O", 0.0243, 0.6666, 0.5463], ["Ti", 0.5179, 0.7481, 0.6487], ["O", 0.1764, 0.2891, 0.4567], ["Ba", 0.7816, 0.9252, 0.9012], ["Ba", 0.9081, 0.2357, 0.7356], ["Ti", 0.2908, 0.012, 0.559], ["O", 0.7758, 0.9905, 0.6154], ["O", 0.6502, 0.0207, 0.9605], ["O", 0.444, 0.4376, 0.8724], ["O", 0.3681, 0.1317, 0.5372], ["O", 0.9637, 0.3892, 0.4478], ["Ti", 0.209, 0.7069, 0.9451], ["Ti", 0.0978, 0.0399, 0.7068], ["O", 0.0332, 0.2947, 0.9455], ["O", 0.9119, 0.6042, 0.7871], ["O", 0.7116, 0.7806, 0.4577], ["Ba", 0.045, 0.7891, 0.7766], ["Ti", 0.1, 0.5196, 0.706], ["O", 0.5131, 0.2554, 0.9309], ["Ba", 0.0699, 0.4394, 0.7989], ["Ti", 0.8245, 0.407, 0.4815], ["Ba", 0.5497, 0.2622, 0.4897], ["O", 0.1341, 0.5088, 0.8904], ["O", 0.7369, 0.3834, 0.5244], ["O", 0.5866, 0.8415, 0.6113], ["O", 0.3332, 0.5914, 0.5237], ["Ba", 0.0446, 0.777, 0.6716], ["O", 0.2093, 0.0209, 0.5012], ["Ba", 0.7266, 0.2347, 0.9541], ["Ba", 0.5328, 0.5402, 0.7284], ["O", 0.3652, 0.1247, 0.6923], ["Ba", 0.2668, 0.4926, 0.4625], ["O", 0.7628, 0.019, 0.8375], ["O", 0.1197, 0.1597, 0.736], ["O", 0.6922, 0.1543, 0.5363], ["O", 0.144, 0.9073, 0.7269], ["Ti", 0.841, 0.5676, 0.7379], ["Ba", 0.1412, 0.1207, 0.813], ["Ti", 0.7435, 0.8472, 0.6104], ["O", 0.9269, 0.3143, 0.5097], ["O", 0.9209, 0.1088, 0.5402], ["O", 0.8087, 0.7852, 0.5685], ["O", 0.262, 0.581, 0.8282], ["O", 0.4326, 0.2296, 0.6337], ["O", 0.8316, 0.5549, 0.6273], ["Ti", 0.2845, 0.1342, 0.6436], ["O", 0.9505, 0.0359, 0.6921], ["Ba", 0.9998, 0.724, 0.4739], ["Ba", 0.2474, 0.3262, 0.9066], ["O", 0.5712, 0.8205, 0.7936], ["O", 0.5058, 0.8114, 0.9557], ["Ti", 0.0313, 0.2574, 0.4735], ["O", 0.5895, 0.2288, 0.853], ["Ba", 0.6642, 0.5379, 0.5753], ["O", 0.4201, 0.9364, 0.4471], ["O", 0.098, 0.5516, 0.6567], ["O", 0.2208, 0.8261, 0.4534], ["Ti", 0.1675, 0.6296, 0.8649], ["Ti", 0.6992, 0.7494, 0.794], ["Ba", 0.731, 0.9565, 0.7011], ["O", 0.4664, 0.4536, 0.5772], ["O", 0.9904, 0.8984, 0.5208], ["O", 0.6917, 0.3801, 0.901], ["O", 0.3502, 0.1506, 0.4619], ["O", 0.7726, 0.0841, 0.76], ["O", 0.1218, 0.6523, 0.7276], ["O", 0.8536, 0.2794, 0.5899], ["O", 0.7446, 0.506, 0.7034], ["O", 0.7601, 0.7122, 0.8418], ["O", 0.0372, 0.8309, 0.6022], ["Ti", 0.9645, 0.7961, 0.5614], ["Ti", 0.3619, 0.4538, 0.8269], ["O", 0.6393, 0.1099, 0.4365], ["O", 0.622, 0.6008, 0.9765], ["Ti", 0.6766, 0.6385, 0.4745], ["O", 0.2281, 0.4816, 0.5829], ["O", 0.5595, 0.5785, 0.4478], ["O", 0.8906, 0.4864, 0.8554], ["O", 0.4862, 0.3401, 0.7033], ["Ba", 0.3273, 0.2675, 0.7516], ["O", 0.6188, 0.6605, 0.518], ["O", 0.8789, 0.1207, 0.9153], ["O", 0.6162, 0.121, 0.6722], ["O", 0.9818, 0.9866, 0.7981], ["O", 0.7007, 0.6223, 0.7645], ["O", 0.0597, 0.6755, 0.9569], ["O", 0.8055, 0.846, 0.7734], ["O", 0.1147, 0.2063, 0.5165], ["O", 0.9783, 0.1192, 0.4605], ["O", 0.2397, 0.7279, 0.8951], ["O", 0.2639, 0.3392, 0.8236], ["Ba", 0.9783, 0.0917, 0.6186], ["O", 0.3904, 0.0486, 0.9555], ["O", 0.4385, 0.4513, 0.7862], ["O", 0.1083, 0.0649, 0.9586], ["O", 0.117, 0.6121, 0.4263], ["O", 0.6139, 0.6203, 0.6515], ["O", 0.186, 0.0501, 0.4211], ["Ba", 0.3245, 0.4356, 0.6463], ["Ba", 0.9417, 0.4996, 0.9268], ["Ti", 0.5572, 0.3266, 0.8876], ["Ti", 0.0301, 0.1481, 0.9253], ["Ti", 0.2695, 0.9784, 0.4554], ["O", 0.3292, 0.3444, 0.5142], ["O", 0.9637, 0.4617, 0.7311], ["O", 0.0285, 0.6871, 0.8475], ["O", 0.9071, 0.8879, 0.4324], ["Ba", 0.2379, 0.7105, 0.585], ["O", 0.1313, 0.0311, 0.5683], ["Ba", 0.435, 0.7673, 0.4962], ["O", 0.9682, 0.2652, 0.8005], ["O", 0.1962, 0.2469, 0.6325], ["Ti", 0.8308, 0.9914, 0.794]]}, "definitions": "The barrier for holes is the channel's valence edge less the insulator's, and that for electrons is the insulator's conduction edge less the channel's. By our own rule, the glass's valence edge passes over one filled level for every 20 anions, which in oxides usually puts it 0.2 to 0.7 eV under the highest, and with nitrogen can put it further. Its conduction edge passes over up to as many empty levels that are spread over fewer than ten atoms.", "run_times": ["r²SCAN and HSE06 on the channel's crystal in our DFT code (8 atoms): 28 s on 16 vCPUs (AMD EPYC).", "melt, quench and vibrations of the glass with PET-MAD, 6 runs (100 atoms): 1,839 to 3,179 s each on 4 vCPUs (AMD EPYC).", "r²SCAN relaxation of the glass in our DFT code, 6 runs (100 atoms): 161 to 1,033 s each on 16 vCPUs (AMD EPYC, Intel Xeon).", "levels of the glass in our DFT code, once with HSE06 and twice with dielectric-dependent PBE0, 6 runs (100 atoms): 462 to 707 s each on 16 vCPUs (AMD EPYC, Intel Xeon).", "melt and quench of the insulator on the channel with PET-MAD, 10 runs (235 atoms): 760 to 1,197 s each on 16 vCPUs (AMD EPYC, Intel Xeon).", "r²SCAN relaxation of the stack in our DFT code, 10 runs (235 atoms): 251 to 952 s each on 16 vCPUs (AMD EPYC, Intel Xeon)."]}